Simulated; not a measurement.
{"formula": "LaRuGeO", "space_group": "P4/nmm", "property": "electric field gradients and quadrupole couplings", "method": {"name": "r²SCAN+rVV10", "program": "dft", "known_error": "In our tests on 74 crystals, 83 quadrupole couplings of various elements lay typically 10% from the measured ones, and within 25% four times in five, though small ones can be far off."}, "notes": ["The gradients are for atoms at rest. Vzz is the tensor's principal value of largest size. A coupling is the size of eQVzz/h, for the isotope's tabulated quadrupole moment Q (Stone, IAEA, INDC(NDS)-0833, 2021)."], "caution": "Some of these results are doubtful; see the notes after them.", "values": {"sites": {"La": {"Vzz_1e21_V_per_m2": 4.6, "asymmetry": 0.0, "Vzz_axis": "along c", "isotope": "139La", "quadrupole_coupling_size_MHz": 22.9, "highest_NQR_line_MHz": 4.91}, "Ru": {"Vzz_1e21_V_per_m2": 8.57, "asymmetry": 0.0, "isotope": "101Ru", "quadrupole_coupling_size_MHz": 95.3, "highest_NQR_line_MHz": 28.6}, "Ge": {"Vzz_1e21_V_per_m2": 8.97, "asymmetry": 0.0, "isotope": "73Ge", "quadrupole_coupling_size_MHz": 42.5, "highest_NQR_line_MHz": 7.08}, "O": {"Vzz_1e21_V_per_m2": 0.1, "asymmetry": 0.0, "isotope": "17O", "quadrupole_coupling_size_MHz": 0.062, "highest_NQR_line_MHz": 0.019}}}, "structure": {"origin_choice": 2, "cell": {"a": 4.241, "c": 8.158}, "sites": [["La", "2c", 0.25, 0.25, 0.3602], ["Ru", "2a", 0.75, 0.25, 0], ["Ge", "2c", 0.25, 0.25, 0.8652], ["O", "2b", 0.75, 0.25, 0.5]], "relaxed_in": "r²SCAN+rVV10", "starting_structure": "a calculated one from the Alexandria database"}, "ground_state": {"method": "r²SCAN+rVV10", "program": "dft", "energy_above_hull_meV_per_atom": 59, "magnetic_order": "none"}, "notes_on_the_results": {"notes": ["At Ru, Ge and O, a coarser mesh of k-points may change the gradient by up to a quarter, or by 0.04 × 10²¹ V/m² where it is small."]}, "run_times": {"this_property": ["r²SCAN+rVV10 single point with electric field gradients, 2 runs (8 atoms): 10 s (1,280 k-points) and 18 s (2,700 k-points) on 16 vCPUs (AMD EPYC)."]}}